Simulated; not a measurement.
{"formula": "C19H19NO", "space_group": "Cc", "property": "electric field gradients and quadrupole couplings", "method": {"name": "r²SCAN+rVV10", "program": "dft", "known_error": "In our tests on 74 crystals, 83 quadrupole couplings of various elements lay typically 10% from the measured ones, and within 25% four times in five, though small ones can be far off."}, "notes": ["The gradients are for atoms at rest. Vzz is the tensor's principal value of largest size. A coupling is the size of eQVzz/h, for the isotope's tabulated quadrupole moment Q (Stone, IAEA, INDC(NDS)-0833, 2021). A site's number counts its element's sites in the structure's order.", "Our tests had no ²H, and no ¹⁴N in a molecule. Where water or a CH₃, NH₃ or NH₄ group turns, a measured coupling is an average, and can be far smaller.", "The remaining notes are on the crystal's structure and ground state.", "In a crystal of molecules, the gap in r²SCAN+rVV10 was typically 35 to 45% narrower than by G₀W₀ in our tests."], "caution": "Some of these results are doubtful; see the notes after them.", "values": {"sites": {"C1": {"Vzz_1e21_V_per_m2": -0.66, "asymmetry": 0.42}, "C2": {"Vzz_1e21_V_per_m2": 2.85, "asymmetry": 0.16}, "C3": {"Vzz_1e21_V_per_m2": -0.66, "asymmetry": 0.95}, "C4": {"Vzz_1e21_V_per_m2": 2.94, "asymmetry": 0.06}, "C5": {"Vzz_1e21_V_per_m2": 3.68, "asymmetry": 0.09}, "C6": {"Vzz_1e21_V_per_m2": -0.5, "asymmetry": 0.9}, "C7": {"Vzz_1e21_V_per_m2": -0.58, "asymmetry": 0.69}, "C8": {"Vzz_1e21_V_per_m2": -0.57, "asymmetry": 0.87}, "C9": {"Vzz_1e21_V_per_m2": -0.71, "asymmetry": 0.68}, "C10": {"Vzz_1e21_V_per_m2": -0.63, "asymmetry": 0.95}, "C11": {"Vzz_1e21_V_per_m2": 2.92, "asymmetry": 0.09}, "C12": {"Vzz_1e21_V_per_m2": 2.51, "asymmetry": 0.16}, "C13": {"Vzz_1e21_V_per_m2": 2.2, "asymmetry": 0.35}, "C14": {"Vzz_1e21_V_per_m2": 2.79, "asymmetry": 0.17}, "C15": {"Vzz_1e21_V_per_m2": -3.41, "asymmetry": 0.33}, "C16": {"Vzz_1e21_V_per_m2": 2.25, "asymmetry": 0.27}, "C17": {"Vzz_1e21_V_per_m2": 4.22, "asymmetry": 0.17}, "C18": {"Vzz_1e21_V_per_m2": 3.14, "asymmetry": 0.56}, "C19": {"Vzz_1e21_V_per_m2": 2.77, "asymmetry": 0.4}, "H1": {"Vzz_1e21_V_per_m2": 2.68, "asymmetry": 0.02, "isotope": "2H", "quadrupole_coupling_size_MHz": 0.185, "highest_NQR_line_MHz": 0.14}, "H2": {"Vzz_1e21_V_per_m2": 2.91, "asymmetry": 0.05, "isotope": "2H", "quadrupole_coupling_size_MHz": 0.201, "highest_NQR_line_MHz": 0.153}, "H3": {"Vzz_1e21_V_per_m2": 2.88, "asymmetry": 0.05, "isotope": "2H", "quadrupole_coupling_size_MHz": 0.199, "highest_NQR_line_MHz": 0.152}, "H4": {"Vzz_1e21_V_per_m2": 2.77, "asymmetry": 0.01, "isotope": "2H", "quadrupole_coupling_size_MHz": 0.191, "highest_NQR_line_MHz": 0.144}, "H5": {"Vzz_1e21_V_per_m2": 2.84, "asymmetry": 0.04, "isotope": "2H", "quadrupole_coupling_size_MHz": 0.196, "highest_NQR_line_MHz": 0.149}, "H6": {"Vzz_1e21_V_per_m2": 2.82, "asymmetry": 0.03, "isotope": "2H", "quadrupole_coupling_size_MHz": 0.195, "highest_NQR_line_MHz": 0.147}, "H7": {"Vzz_1e21_V_per_m2": 2.81, "asymmetry": 0.01, "isotope": "2H", "quadrupole_coupling_size_MHz": 0.194, "highest_NQR_line_MHz": 0.146}, "H8": {"Vzz_1e21_V_per_m2": 2.78, "asymmetry": 0.02, "isotope": "2H", "quadrupole_coupling_size_MHz": 0.192, "highest_NQR_line_MHz": 0.145}, "H9": {"Vzz_1e21_V_per_m2": 2.8, "asymmetry": 0.0, "isotope": "2H", "quadrupole_coupling_size_MHz": 0.193, "highest_NQR_line_MHz": 0.145}, "H10": {"Vzz_1e21_V_per_m2": 2.88, "asymmetry": 0.06, "isotope": "2H", "quadrupole_coupling_size_MHz": 0.199, "highest_NQR_line_MHz": 0.152}, "H11": {"Vzz_1e21_V_per_m2": 2.72, "asymmetry": 0.02, "isotope": "2H", "quadrupole_coupling_size_MHz": 0.188, "highest_NQR_line_MHz": 0.142}, "H12": {"Vzz_1e21_V_per_m2": 2.9, "asymmetry": 0.06, "isotope": "2H", "quadrupole_coupling_size_MHz": 0.2, "highest_NQR_line_MHz": 0.153}, "H13": {"Vzz_1e21_V_per_m2": 2.75, "asymmetry": 0.0, "isotope": "2H", "quadrupole_coupling_size_MHz": 0.19, "highest_NQR_line_MHz": 0.143}, "H14": {"Vzz_1e21_V_per_m2": 2.89, "asymmetry": 0.07, "isotope": "2H", "quadrupole_coupling_size_MHz": 0.2, "highest_NQR_line_MHz": 0.153}, "H15": {"Vzz_1e21_V_per_m2": 2.76, "asymmetry": 0.01, "isotope": "2H", "quadrupole_coupling_size_MHz": 0.191, "highest_NQR_line_MHz": 0.143}, "H16": {"Vzz_1e21_V_per_m2": 2.58, "asymmetry": 0.06, "isotope": "2H", "quadrupole_coupling_size_MHz": 0.179, "highest_NQR_line_MHz": 0.137}, "H17": {"Vzz_1e21_V_per_m2": 2.85, "asymmetry": 0.06, "isotope": "2H", "quadrupole_coupling_size_MHz": 0.197, "highest_NQR_line_MHz": 0.151}, "H18": {"Vzz_1e21_V_per_m2": 2.8, "asymmetry": 0.05, "isotope": "2H", "quadrupole_coupling_size_MHz": 0.193, "highest_NQR_line_MHz": 0.148}, "H19": {"Vzz_1e21_V_per_m2": 2.71, "asymmetry": 0.03, "isotope": "2H", "quadrupole_coupling_size_MHz": 0.187, "highest_NQR_line_MHz": 0.142}, "O": {"Vzz_1e21_V_per_m2": 16.8, "asymmetry": 0.99, "isotope": "17O", "quadrupole_coupling_size_MHz": 10.4, "highest_NQR_line_MHz": 2.75}, "N": {"Vzz_1e21_V_per_m2": -9.82, "asymmetry": 0.32, "Vzz_axis": "at 58° to its shortest bond (to C)", "isotope": "14N", "quadrupole_coupling_size_MHz": 4.85, "highest_NQR_line_MHz": 4.03}}}, "structure": {"cell": {"a": 12.096, "b": 10.13, "c": 11.22, "beta": 97.5}, "sites": [["C", "4a", 0, 0.0102, 0], ["C", "4a", 0.0169, 0.3861, 0.8409], ["C", "4a", 0.0316, 0.123, 0.4416], ["C", "4a", 0.0442, 0.4529, 0.4974], ["C", "4a", 0.0638, 0.4211, 0.9562], ["C", "4a", 0.1134, 0.0526, 0.0707], ["C", "4a", 0.1534, 0.1467, 0.4981], ["C", "4a", 0.159, 0.0802, 0.622], ["C", "4a", 0.1947, 0.0851, 0.98], ["C", "4a", 0.2273, 0.0532, 0.4354], ["C", "4a", 0.2638, 0.4672, 0.2545], ["C", "4a", 0.2856, 0.4085, 0.7098], ["C", "4a", 0.3143, 0.3564, 0.2129], ["C", "4a", 0.3597, 0.3955, 0.6257], ["C", "4a", 0.3871, 0.371, 0.1274], ["C", "4a", 0.4126, 0.4949, 0.0832], ["C", "4a", 0.4488, 0.2688, 0.9623], ["C", "4a", 0.4536, 0.0204, 0.2717], ["C", "4a", 0.478, 0.1333, 0.9219], ["H", "4a", 0.0269, 0.112, 0.344], ["H", "4a", 0.0283, 0.2889, 0.8041], ["H", "4a", 0.0789, 0.4221, 0.5867], ["H", "4a", 0.1045, 0.1311, 0.1355], ["H", "4a", 0.115, 0.3524, 0.0135], ["H", "4a", 0.1058, 0.1261, 0.6817], ["H", "4a", 0.1561, 0.1473, 0.9065], ["H", "4a", 0.1796, 0.2496, 0.4976], ["H", "4a", 0.2129, 0.0622, 0.3377], ["H", "4a", 0.2071, 0.4563, 0.3211], ["H", "4a", 0.244, 0.0746, 0.6685], ["H", "4a", 0.2457, 0.3213, 0.7405], ["H", "4a", 0.2674, 0.1376, 0.0244], ["H", "4a", 0.298, 0.2582, 0.2451], ["H", "4a", 0.3154, 0.074, 0.4643], ["H", "4a", 0.368, 0.2952, 0.912], ["H", "4a", 0.3788, 0.2977, 0.5939], ["H", "4a", 0.4158, 0.045, 0.1814], ["H", "4a", 0.4714, 0.4162, 0.4314], ["O", "4a", 0.4338, 0.2591, 0.0874], ["N", "4a", 0.4339, 0.1008, 0.8103]], "relaxed_in": "r²SCAN+rVV10", "starting_structure": "a measured one from the Crystallography Open Database"}, "ground_state": {"method": "r²SCAN+rVV10", "program": "dft", "energy_above_hull_meV_per_atom": 162, "magnetic_order": "none"}, "notes_on_the_results": {"notes": ["By Löwdin's projections, N's p orbital along the axis of Vzz holds 1.62 electrons, and the two across it 1.14 each on average. These counts move charge from anions to cations, so they compare only between sites with like neighbours, and to about 0.03 electron. In our tests such counts followed large changes of a gradient, but not always those of about 10%.", "Where the asymmetry is near 1, Vzz's sign and axis say little.", "The remaining notes are on the crystal's structure and ground state.", "Its volume ends 5% smaller than in the measured structure from which it began. The calculation leaves out thermal and zero-point expansion."]}, "run_times": {"this_property": ["r²SCAN+rVV10 single point with electric field gradients (80 atoms, 60 k-points): 35 s on 16 vCPUs (AMD EPYC).", "r²SCAN+rVV10 single point (80 atoms, 60 k-points): 55 s on 16 vCPUs (Intel Xeon).", "Together these used 24 vCPU-minutes."]}}